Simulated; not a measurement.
{"formula": "Ti4Mn2Ga5", "space_group": "P2/m", "property": "orbital make-up of the electronic states", "method": {"name": "r²SCAN, with Löwdin's projections of the states", "program": "our DFT code", "known_error": "In our tests on 61 crystals, our DFT code and VASP agreed within 0.05 eV on a centre and 1 point on a share nine times in ten, but another choice of orbitals often changes a share by 10 to 60% of itself, and typically moves a centre by 0.1 eV, or by 0.3 for an early metal's d and 0.7 for a metal's p."}, "notes": ["Our DFT code projects the states on free atoms' orbitals, made orthogonal by Löwdin's method, and our own script averages over energy, so counts and shares are approximate.", "A shell's centre is the mean energy of the middle 80% of its filled states, over all its element's atoms, and its marks are the means around their 10% and 90% points. Its count includes its share of the bonds, so a formally empty shell has one too.", "Energies are from the Fermi level, and states are counted down to −12 eV, or −17 for Ti 3d, Ga 4s and Ga 4p. A shell may have gaps between its marks, so its centre is a mean and needn't be a level. Weight in a distant band can pull a mark far out, and the centre too.", "Densities of states are of both spins, and are converged to about 5%, except beside narrow peaks and in dips. Those at the Fermi level are averaged over about 0.1 eV, so beside a steep edge they take in its tail.", "The rest of the states lies in shells that aren't named, such as most elements' outer s, or in no orbital, as between the atoms. Most metals' empty p shells aren't projected on, so their neighbours' counts and shares take in part of that weight.", "The remaining notes are on the crystal's structure and ground state.", "r²SCAN can give a metal moments that are too large, or that the real one lacks, and can choose the wrong order."], "caution": "The crystal's structure or ground state is in some doubt; see the notes after the results.", "values": {"filled_shells": {"Ti 3d": {"electrons_per_atom": 3.0, "centre_eV": -1.49, "lower_mark_eV": -4.4, "upper_mark_eV": -0.3}, "Mn 3d": {"electrons_per_atom": 5.6, "centre_eV": -3.02, "lower_mark_eV": -4.0, "upper_mark_eV": -0.9}, "Ga 4s": {"electrons_per_atom": 1.1, "centre_eV": -6.67, "lower_mark_eV": -9.7, "upper_mark_eV": -2.6}, "Ga 4p": {"electrons_per_atom": 2.4, "centre_eV": -3.29, "lower_mark_eV": -7.7, "upper_mark_eV": -0.8}}, "states_at_the_fermi_level_per_eV_per_atom": 0.53, "mean_states_per_eV_per_atom_in_ranges_from_the_fermi_level": {"−1.5 to 0 eV": 0.75, "−0.3 to 0 eV": 0.66, "0 to 0.3 eV": 0.67, "0 to 1.5 eV": 0.77}, "shares_at_the_fermi_level_percent": {"Ti 3d": 65, "Ga 4p": 14, "Mn 3d": 14, "Ga 4s": 1, "the rest": 6}, "states_at_the_fermi_level_per_eV_per_atom_of_its_element": {"Ti 3d": 0.94, "Mn 3d": 0.4, "Ga 4s": 0.015, "Ga 4p": 0.16}}, "structure": {"cell": {"a": 6.831, "b": 2.824, "c": 8.924, "beta": 95.25}, "sites": [["Ti", "2m", 0.2046, 0, 0.5585], ["Ti", "2m", 0.3388, 0, 0.1091], ["Mn", "2n", 0.4455, 0.5, 0.3699], ["Ga", "1b", 0, 0.5, 0], ["Ga", "2n", 0.0769, 0.5, 0.2959], ["Ga", "2n", 0.31, 0.5, 0.8342]], "relaxed_in": "r²SCAN", "starting_structure": "a calculated one from the Alexandria database"}, "ground_state": {"method": "r²SCAN", "program": "our DFT code", "energy_above_hull_meV_per_atom": 120, "magnetic_order": "antiferromagnetic"}, "notes_on_the_results": {"notes": ["Within 1.5 eV of the Fermi level the density of states, per eV and atom and averaged over about 0.1 eV, is highest (1.01) at −0.55 eV. Within 1.5 eV of the Fermi level it is lowest (0.51) at +0.05 eV.", "The remaining notes are on the crystal's structure and ground state.", "The crystal's relaxation moved far from the starting structure.", "Against the structure on which the magnetic orders were first compared, the lowest one's relaxation strains the crystal by up to 1.1% and shifts atoms by up to 0.08 Å."]}, "run_times": {"this_property": ["Our DFT code, r²SCAN single point with density of states (22 atoms, 7×7×7 k-mesh, 13×13×13 k-mesh for the density of states, spin-polarised): 11 min on 16 vCPUs (Intel Xeon)."]}}